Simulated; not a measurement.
{"formula": "TbFeO3", "space_group": "Pnma", "property": "relaxed structure and ground state", "method": {"name": "B3LYP", "program": "our DFT code", "in_general": "The crystal is relaxed with density functional theory in our DFT code, a plane-wave PAW code, using B3LYP, a hybrid functional that was fitted to molecules, with a fifth of exact exchange, with spin. DFT starts from a learned potential's guess (PET-MAD or PET-OMat) where that lies near the starting structure, and from the starting structure too where the guess goes far. A few collinear magnetic orders are tried wherever a moment survives, and the relaxation keeps the starting symmetry unless such an order lowers it. All this is at 0 K, for perfectly ordered crystals, without zero-point energy, spin–orbit coupling, a Hubbard U or long-range dispersion forces. Here r²SCAN relaxes each crystal first and searches its magnetic orders. B3LYP then relaxes it again on a coarser k-mesh, and its energy is corrected to the usual mesh by the change that r²SCAN shows between the two. In HSE06, where we tested it, that leaves an error of about 2 meV per atom in an insulator, and up to 20 in a metal. Where both functionals give a crystal no moments and a gap of over 0.15 eV, and r²SCAN shows that the coarser mesh displaces its structure, that is corrected in the same way.", "caveats": ["Holding 4f in the core can leave false steps in formation energy against La and Lu, which keep it in the valence. We haven't measured them in B3LYP. A frozen 4f shell overstates the lanthanides' contraction. In our r²SCAN tests against measured cells, insulators' volumes were typically 2% too large with Pr or Nd and 1 to 2% too small with Dy to Tm, against 0.5% too large with Y, La or Lu.", "Our PAW files hold the 4f electrons of Tb in the core, as those of a trivalent ion, so its 4f moments and levels are left out unless a method treats that shell by name."]}, "notes": ["Tb is calculated as trivalent, with its 4f electrons held in the core, so their moment and levels are left out. Its PAW file is pslibrary's, regenerated by Quantum ESPRESSO 7.5's atomic code with an added f projector that was set by agreement with VASP.", "Holding 4f in the core can leave false steps in formation energy against La and Lu, which keep it in the valence. We haven't measured them in B3LYP. A frozen 4f shell overstates the lanthanides' contraction. In our r²SCAN tests against measured cells, insulators' volumes were typically 2% too large with Pr or Nd and 1 to 2% too small with Dy to Tm, against 0.5% too large with Y, La or Lu."], "values": {"volume_Å3_per_atom": 11.61, "density_g_per_cm3": 7.51, "formation_energy_eV_per_atom": -2.844, "band_gap_eV": 3.53, "least_direct_gap_eV": 3.53, "magnetic_order_without_4f_moments": "antiferromagnetic", "net_spin_moment_without_4f_moments_μB_per_formula_unit": 0.0, "largest_atomic_spin_moment_without_4f_moments_μB": 3.92}, "structure": {"cell": {"a": 5.648, "b": 7.699, "c": 5.341}, "sites": [["Tb", "4c", 0.0676, 0.25, 0.4814], ["Fe", "4a", 0, 0, 0], ["O", "4c", 0.4609, 0.25, 0.6106], ["O", "8d", 0.1968, 0.5572, 0.6958]], "relaxed_in": "B3LYP", "starting_structure": "a measured one from the Crystallography Open Database", "before_relaxation": {"space_group": "Pnma", "cell": {"a": 5.602, "b": 7.635, "c": 5.326}, "sites": [["Tb", "4c", 0.066, 0.25, 0.4815], ["Fe", "4a", 0, 0, 0], ["O", "4c", 0.458, 0.25, 0.61], ["O", "8d", 0.194, 0.553, 0.692]]}}, "measured": ["Measured at an unlisted temperature: a = 5.602 Å, b = 7.635 Å and c = 5.326 Å (Bertaut et al., Solid State Communications, 1967; COD 1008091). The relaxed volume is 1.9% larger. In the measured cell, the relaxed fractional coordinates put every atom within 0.05 Å of its measured place."], "notes_on_the_results": {"notes": ["Relaxed TbFeO₃: space group Pnma, 20 atoms in the primitive cell, 11.61 Å³ per atom, 7.51 g/cm³", "Neighbours: Tb has 8 O at 2.26 to 2.73 Å [1 more O at 3.22 Å]. Fe has 6 O (2 at 2.02, 2 at 2.03 and 2 at 2.05 Å) [FeO₆ octahedron]. O1 has 2 Fe at 2.03 Å (144° apart) and 2 Tb at 2.26 and 2.33 Å. O2 has 2 Fe at 2.02 and 2.05 Å (145° apart) and 3 Tb (1 at 2.31, 1 at 2.51 and 1 at 2.73 Å). The shortest Tb–Fe distance is 3.11 Å, Tb–Tb 3.75 Å and Fe–Fe 3.85 Å.", "Formation energy: −2.844 eV per atom, from hcp Tb (space group P6_3/mmc, with weak ferromagnetic 5d moments in B3LYP), ferromagnetic bcc Fe (space group Im-3m) and O₂ molecules.", "Magnetism: antiferromagnetic, with no net moment. Spins are opposed in all of the Fe–Fe pairs at 3.85 Å and in all at 3.89 Å. The spins form alternating (110) layers, 2.3 Å apart. The pairs that O bridges at over 140° are Fe–O–Fe at 3.85 Å (144°) and 3.89 Å (145°), all opposed. The moments within atomic spheres, whose radii are about 0.4 of each atom's shortest bond and so grow with it, are Fe ±3.92 μB. Tb's 4f moment is left out, since its 4f electrons are held in the core. r²SCAN searched the magnetic orders from 18 collinear starts, and its best with opposed spins was then relaxed in B3LYP, as were parallel spins. In B3LYP it lies 209 meV per Fe below them. In r²SCAN itself, the best order with opposed spins lies 283 meV per Fe below parallel spins.", "r²SCAN had relaxed the crystal to 11.27 Å³ per atom.", "Band gap (B3LYP): 3.53 eV, direct, at the zone-boundary point k = (0, 0.5, 0.5). On this structure r²SCAN's gap is 1.70 eV, and direct. Here k is in the reciprocal axes of the conventional cell."]}, "run_times": {"this_calculation": ["The learned potential PET-OMat, first guess at the structure, which DFT may not use (20 atoms): 7 s on 4 vCPUs (AMD EPYC).", "Our DFT code, r²SCAN single point, 7 runs (20 atoms): from 15 s (72 k-points, light settings) to 47 s (24 k-points, spin-polarised) on 4 vCPUs, summing to 3.9 min.", "Our DFT code, r²SCAN single point, 21 runs (spin-polarised): from 6 s (20 atoms, 72 k-points, light settings) to 33 s (20 atoms, 192 k-points) on 16 vCPUs, summing to 6.2 min.", "Our DFT code, r²SCAN relaxation, 2 runs (20 atoms, spin-polarised): 38 s (90 k-points, 6 steps) and 45 s (36 k-points, 7 steps) on 16 vCPUs.", "Our DFT code, B3LYP single point, 4 runs (20 atoms, 24 k-points, spin-polarised): 72 s to 2.5 min each on 16 vCPUs, summing to 7.0 min.", "Our DFT code, PBEsol+U single point, 2 runs (20 atoms, 18 k-points, spin-polarised): 15 to 29 s each on 4 vCPUs (Intel Xeon).", "Our DFT code, B3LYP relaxation, 2 runs (20 atoms, 24 k-points, spin-polarised, 6 steps): 9.0 to 9.5 min each on 16 vCPUs (AMD EPYC).", "Our DFT code, r²SCAN single point with band energies, 2 runs (20 atoms, 180 k-points, spin-polarised): 23 s (bands at 20 k-points) and 39 s (bands at 101 k-points) on 16 vCPUs (AMD EPYC).", "Our DFT code, B3LYP single point with band energies (20 atoms, 36 k-points, bands at 3 k-points, spin-polarised): 5.4 min on 16 vCPUs (AMD EPYC).", "Together these used 11 vCPU-hours."]}}